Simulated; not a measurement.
{"formula": "MnCo4", "space_group": "I4/m", "property": "optical response and colour of a metal", "method": {"name": "r²SCAN", "program": "dft", "known_error": "In our tests on 21 metals, its reflectance near 633 nm missed the measured one by 4 percentage points in the median, but by 19 to 28 in copper, TiN and AuAl₂, and in an earlier test by 38 in VN."}, "notes": ["The spectrum is that of independent particles, without local fields or spin–orbit coupling. The free electrons' damping isn't calculated, but taken as 0.1 eV. The transitions between bands are smeared by 0.1 eV, and their lifetimes, which would smooth peaks and dips, are left out.", "A reflectance is a flat surface's at normal incidence, and the colour is that of its mirror reflection in daylight. They and ε are means over polarisations. The film is free-standing and has that mean ε, and the sunlight is AM1.5G. The sphere is far smaller than the wavelength, and a value for a range is a mean over photon energy.", "These are the figures of the magnetic order that is given, and can change much with that order. The plasma energy and colour can be far off if the moments are false.", "The lowest plasmon is taken as the first energy at which ε₁ rises through zero with an ε₂ under 2, or under 5 if that zero is sharp. The strongest peak of energy loss can lie far higher. Over 8 eV ε₁ often grazes zero, so the plasmon can be many eV wide, and another zero could have counted. Its energy hasn't been tested against measurement.", "The remaining notes are on the crystal's structure and ground state.", "r²SCAN puts the magnetic metals Cr, Fe and Co too low in energy beside many of their compounds, so one that has been made can seem unstable, most of all where that element is among its competing phases.", "r²SCAN can give a metal moments that are too large, or that the real one lacks, and can choose the wrong order."], "values": {"unscreened_plasma_energy_of_free_electrons_eV": 6.06, "least_unscreened_plasma_energy_over_polarisations_eV": 5.71, "polarisation_of_plasmon_and_onset": "along c", "lowest_plasmon_eV": 11.91, "interband_onset_eV": null, "reflectance_percent": {"450 nm": 57, "550 nm": 59, "633 nm": 60, "650 nm": 60}, "permittivity_at_633_nm": {"ε1": -4.6, "ε2": 23}, "interband_ε2": {"0.5 eV": 37, "0.75 eV": 26, "1 eV": 29, "1.25 eV": 30, "1.5 eV": 27, "2 eV": 22, "3 eV": 15, "5 eV": 6.7}, "plasmonic_quality_−ε1/ε2_at_633_nm": 0.2, "colour_CIELAB": {"L*": 81, "a*": -1, "b*": 2, "C*": 2}, "sunlight_absorbed_by_an_opaque_piece_percent": 35, "daylight_through_a_10_nm_film_percent": 20, "width_of_hyperbolic_range_eV": 0.0, "absorption_of_a_small_sphere_in_water_um2_per_um3": {"400 to 700 nm": 15, "700 to 1350 nm": 4.8}, "mean_interband_ε2_from_800_to_2500_nm": 29}, "structure": {"cell": {"a": 5.549, "c": 3.718}, "sites": [["Mn", "2a", 0, 0, 0], ["Co", "8h", 0.1966, 0.4078, 0]], "relaxed_in": "r²SCAN", "starting_structure": "a calculated one from the Alexandria database"}, "ground_state": {"method": "r²SCAN", "program": "dft", "energy_above_hull_meV_per_atom": 106, "magnetic_order": "ferromagnetic"}, "notes_on_the_results": {"notes": ["The free electrons' plasma energy is 6.06 eV (5.7 across c and 6.7 along c). The plasmon is given for light polarised along c, where the crystal conducts best. That polarisation's ε₁ first rises through zero at 7.41 eV, but with an ε₂ of 3.3 that is too damped to count as a plasmon. With such a loss a zero counts only if its width is under a fifth of its energy, and this one's width is 3.78 eV. The lowest zero that is sharp, or has little loss, is the plasmon at 11.91 eV.", "Up to 8 eV, the mean ε₂ of the transitions between bands has a local peak of 4.2 at 7.7 eV. For light polarised along c, the ε₂ of the transitions between bands is already over 1 at 0.3 eV, the lowest energy that is looked at, so no onset is given. A clear window, in which it stays under 1 just above the plasmon, is looked for only where the plasmon lies under 5 eV.", "The absorption of a small sphere of it in water has no strong, clear peak between 0.5 and 5 eV, but rises to 80 μm² per μm³ by 5 eV. The sphere's plasmon needs ε₁ near −3.5 and a small ε₂.", "From 7.42 eV to 7.59 eV, ε₁ is negative for one polarisation and positive for another. But to count as hyperbolic it has to be larger in size than ε₂ in both, and no such range is 0.05 eV wide. Within that stretch it comes nearest at 7.52 eV, where ε is −0.66 + 4.0i across c and 0.13 + 3.7i along c."]}, "run_times": {"this_property": ["r²SCAN single point with independent-particle optics (5 atoms, 2,048 k-points, 45 empty bands, spin-polarised): 43 min on 4 vCPUs (AMD EPYC)."]}}